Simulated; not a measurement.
{"material": "amorphous B₁O₁.₂₉N₀.₁₄ on 4H-SiC", "family": "amorphous insulators on GaN and silicon carbide", "design": {"channel": "4H-SiC", "host": "B", "guest": null, "share": 0.3, "nitrogen": 0.1}, "what": "one cell of amorphous B₁O₁.₂₉N₀.₁₄", "formula": "B56N8O72", "method": "Quenched from the melt with the learned potential PET-MAD, which also gave the vibrations, and relaxed with its cell in r²SCAN (our DFT code). The gap with vibrations is from one snapshot, so its difference from the gap at rest is noisy. A gap is at Γ. It passes over one filled level for every 20 anions, and up to as many empty ones that are spread over fewer than ten atoms. The optical permittivity is from r²SCAN in VASP.", "check_against_measurements": {"summary": "Barriers for holes were compared with 18 photoemission values from three groups, mostly of simple oxides on GaN. A change of insulator within one group's values was 0.63 eV off, against 1.03 eV for predicting no change, but among the metal oxides alone it was hardly better than predicting no change. Barriers for electrons failed the same check (1.6 eV off, no better than no change), and oxynitrides, the interface's own dipole and the other properties are unchecked.", "properties": {"barrier for holes": {"bar": "missed, with an error in a change of 0.63 eV, where 0.5 was allowed and predicting no change gives 1.03", "least_change_taken_as_resolved": "0.65 eV"}}, "failed": {"barrier for electrons": "an error in a change of 1.63 eV, against a bar of 0.50 and 1.60 for predicting no change"}}, "known_limit": "Against 12 measured cases on GaN and SiC, ten of this method's conduction edges were within about 0.8 eV, as often high as low. MgO's was about 3 eV too low, and that of an oxide of Al and Ti 1.5 eV too high. So a change in the barrier for electrons between insulators was no better than predicting none.", "caveats": ["By our own rule, a cell is partly crystallised if its cations' strongest Bragg peak is over half a perfect crystal's. Glassy ones have 0.15 to 0.4 of it, and some lie between.", "The hybrid's gaps of these glasses can miss those of real films by about 2 eV either way. Silica's is 9.9 eV against a measured 8.9 (Afanas'ev and Stesmans, 2000), and MgO's barriers on GaN are 2.3 eV for holes and 0.1 for electrons, against a measured 1.2 and 2.8 (Supardan and colleagues, 2019)."], "quench_ps": 14.1, "partly_crystallised": false, "density_g_cm3": 1.733, "optical_permittivity_zz": 2.128, "gap_ev": {"r2scan": 5.328, "hse06": 6.183, "dielectric_dependent_pbe0": 8.828, "dielectric_dependent_pbe0_with_vibrations": 7.906}, "cations": {"B": {"anions_around": 2.964, "median_bond_angstrom": 1.369}}, "largest_force_left_ev_angstrom": 0.051, "structure_from_learned_potential": {"lattice_angstrom": [[12.149, 0.0, 0.0], [0.0, 12.149, 0.0], [0.0, 0.0, 12.149]], "sites_fractional": [["B", 0.426, 0.8098, 0.1481], ["O", 0.6402, 0.5802, 0.3599], ["O", 0.8308, 0.1727, 0.6963], ["B", 0.4187, 0.7682, 0.4417], ["N", 0.8963, 0.2927, 0.2502], ["O", 0.846, 0.161, 0.1046], ["O", 0.6689, 0.9223, 0.4852], ["O", 0.4993, 0.6002, 0.8786], ["B", 0.7337, 0.3513, 0.5068], ["B", 0.5072, 0.7035, 0.604], ["O", 0.3497, 0.7326, 0.1745], ["O", 0.9317, 0.4866, 0.2431], ["O", 0.5051, 0.0678, 0.8635], ["O", 0.968, 0.284, 0.7808], ["B", 0.7617, 0.6956, 0.7882], ["O", 0.7381, 0.1668, 0.2631], ["O", 0.1691, 0.2432, 0.9354], ["B", 0.6748, 0.8708, 0.8544], ["B", 0.1236, 0.85, 0.9953], ["O", 0.162, 0.8988, 0.0917], ["O", 0.6284, 0.5042, 0.0266], ["O", 0.2791, 0.4923, 0.1554], ["B", 0.0868, 0.1847, 0.9716], ["B", 0.3675, 0.3587, 0.587], ["B", 0.2938, 0.7443, 0.9309], ["B", 0.6521, 0.3998, 0.9904], ["B", 0.4817, 0.2806, 0.2003], ["B", 0.3444, 0.3975, 0.7798], ["O", 0.746, 0.7437, 0.3392], ["O", 0.7578, 0.8045, 0.8109], ["B", 0.3032, 0.7091, 0.2754], ["O", 0.1046, 0.3887, 0.5739], ["B", 0.6111, 0.0598, 0.91], ["O", 0.8864, 0.7828, 0.4714], ["B", 0.9388, 0.8865, 0.0333], ["O", 0.3138, 0.6345, 0.9372], ["B", 0.3226, 0.3946, 0.1855], ["O", 0.4616, 0.1342, 0.6884], ["O", 0.0389, 0.8594, 0.2405], ["B", 0.1074, 0.6251, 0.6381], ["B", 0.4568, 0.0503, 0.7663], ["O", 0.1883, 0.5669, 0.5836], ["B", 0.5064, 0.9751, 0.2251], ["B", 0.7109, 0.5811, 0.0348], ["B", 0.9315, 0.5698, 0.7489], ["B", 0.1873, 0.0621, 0.3257], ["O", 0.0933, 0.5488, 0.1593], ["O", 0.4235, 0.6963, 0.528], ["O", 0.9687, 0.6765, 0.2464], ["O", 0.0194, 0.5716, 0.6783], ["O", 0.2626, 0.3207, 0.25], ["B", 0.8097, 0.7139, 0.4285], ["B", 0.2852, 0.0847, 0.4531], ["N", 0.2611, 0.1487, 0.3571], ["O", 0.9177, 0.4722, 0.8053], ["O", 0.5735, 0.8159, 0.8711], ["N", 0.3787, 0.8252, 0.9018], ["B", 0.1755, 0.3262, 0.8577], ["O", 0.3536, 0.0755, 0.5363], ["O", 0.2215, 0.6333, 0.2779], ["O", 0.6733, 0.6244, 0.7922], ["B", 0.5989, 0.7296, 0.109], ["B", 0.6354, 0.1446, 0.2217], ["O", 0.8023, 0.3192, 0.4243], ["O", 0.6861, 0.6893, 0.051], ["O", 0.9574, 0.2617, 0.5853], ["N", 0.6867, 0.9813, 0.8764], ["B", 0.1964, 0.8143, 0.6605], ["O", 0.5928, 0.7089, 0.2214], ["B", 0.976, 0.775, 0.1934], ["B", 0.5933, 0.2275, 0.0377], ["B", 0.9246, 0.3874, 0.1861], ["O", 0.1957, 0.0021, 0.4322], ["B", 0.4109, 0.1581, 0.5934], ["B", 0.1925, 0.4576, 0.5595], ["N", 0.0127, 0.121, 0.0057], ["O", 0.0977, 0.4072, 0.8518], ["O", 0.1426, 0.0255, 0.2348], ["B", 0.7433, 0.9932, 0.5294], ["O", 0.7611, 0.3702, 0.977], ["O", 0.6298, 0.1322, 0.9955], ["O", 0.7087, 0.2825, 0.5909], ["N", 0.5086, 0.791, 0.0625], ["O", 0.1915, 0.9075, 0.5957], ["O", 0.0294, 0.9124, 0.4778], ["O", 0.9972, 0.3438, 0.4166], ["N", 0.5794, 0.2335, 0.1571], ["B", 0.3546, 0.8677, 0.7926], ["O", 0.406, 0.2603, 0.5477], ["B", 0.7502, 0.1802, 0.618], ["B", 0.4906, 0.813, 0.9448], ["B", 0.9131, 0.0875, 0.0529], ["B", 0.5862, 0.8519, 0.5029], ["O", 0.3583, 0.4647, 0.8669], ["B", 0.839, 0.4371, 0.0224], ["O", 0.4267, 0.368, 0.153], ["O", 0.4983, 0.8484, 0.4306], ["O", 0.4246, 0.9066, 0.2085], ["O", 0.186, 0.7755, 0.9427], ["B", 0.919, 0.2416, 0.6894], ["B", 0.9969, 0.5728, 0.2143], ["O", 0.9277, 0.389, 0.0727], ["B", 0.1977, 0.5579, 0.1962], ["O", 0.2621, 0.3199, 0.7872], ["O", 0.6849, 0.4526, 0.5011], ["O", 0.8544, 0.9733, 0.5223], ["B", 0.6615, 0.6769, 0.3045], ["O", 0.022, 0.878, 0.957], ["O", 0.8631, 0.6559, 0.7577], ["O", 0.8194, 0.5487, 0.0325], ["B", 0.7083, 0.5463, 0.4446], ["B", 0.8978, 0.3184, 0.3678], ["O", 0.7044, 0.0897, 0.5703], ["O", 0.3974, 0.9571, 0.7404], ["B", 0.5613, 0.6267, 0.7888], ["O", 0.7953, 0.612, 0.476], ["O", 0.4035, 0.4021, 0.6851], ["B", 0.8267, 0.2051, 0.2046], ["O", 0.1181, 0.7363, 0.6468], ["O", 0.5739, 0.3215, 0.9758], ["O", 0.4304, 0.2305, 0.2907], ["B", 0.1316, 0.9334, 0.507], ["O", 0.5917, 0.7779, 0.5886], ["B", 0.9943, 0.3893, 0.8107], ["B", 0.0204, 0.3335, 0.5262], ["O", 0.5022, 0.6386, 0.6928], ["B", 0.3193, 0.2375, 0.2999], ["O", 0.3336, 0.7619, 0.3695], ["B", 0.3927, 0.5685, 0.8917], ["O", 0.2902, 0.4116, 0.5254], ["N", 0.581, 0.045, 0.2409], ["O", 0.2768, 0.8047, 0.7368], ["O", 0.8817, 0.9777, 0.0579], ["B", 0.9189, 0.8875, 0.4908], ["O", 0.9225, 0.7927, 0.0979], ["B", 0.1118, 0.9254, 0.1876]]}, "structure_after_r2scan": {"lattice_angstrom": [[12.123, 0.288, -0.59], [0.288, 11.765, -0.268], [-0.59, -0.268, 12.597]], "sites_fractional": [["B", 0.4452, 0.8418, 0.1364], ["O", 0.6672, 0.6131, 0.3407], ["O", 0.7892, 0.2026, 0.6505], ["B", 0.4332, 0.7646, 0.4207], ["N", 0.8946, 0.3022, 0.2301], ["O", 0.8964, 0.1646, 0.0825], ["O", 0.6895, 0.898, 0.513], ["O", 0.4846, 0.582, 0.8541], ["B", 0.7232, 0.3722, 0.4611], ["B", 0.4917, 0.711, 0.5987], ["O", 0.3592, 0.7742, 0.1442], ["O", 0.9278, 0.5012, 0.2368], ["O", 0.4881, 0.057, 0.8936], ["O", 0.9451, 0.2777, 0.7518], ["B", 0.738, 0.6865, 0.7793], ["O", 0.7858, 0.1329, 0.2232], ["O", 0.14, 0.1633, 0.8591], ["B", 0.6603, 0.8695, 0.8595], ["B", 0.111, 0.8296, 0.0108], ["O", 0.1444, 0.8987, 0.1003], ["O", 0.6307, 0.5276, 0.0321], ["O", 0.3139, 0.5011, 0.2307], ["B", 0.0563, 0.1207, 0.9003], ["B", 0.3539, 0.3422, 0.6149], ["B", 0.2939, 0.7438, 0.9418], ["B", 0.649, 0.4116, 0.0194], ["B", 0.5049, 0.2564, 0.2356], ["B", 0.3405, 0.3717, 0.8091], ["O", 0.7761, 0.7734, 0.3263], ["O", 0.738, 0.7963, 0.8122], ["B", 0.3168, 0.7356, 0.2315], ["O", 0.0876, 0.3702, 0.569], ["B", 0.6047, 0.057, 0.9295], ["O", 0.9143, 0.819, 0.465], ["B", 0.9321, 0.8574, 0.0563], ["O", 0.327, 0.6316, 0.9511], ["B", 0.3526, 0.3929, 0.2469], ["O", 0.4619, 0.122, 0.718], ["O", 0.0544, 0.8671, 0.2585], ["B", 0.0771, 0.6202, 0.6315], ["B", 0.4382, 0.0467, 0.7949], ["O", 0.1556, 0.5588, 0.5764], ["B", 0.5503, 0.9782, 0.249], ["B", 0.7145, 0.5993, 0.0195], ["B", 0.9171, 0.5632, 0.741], ["B", 0.2056, 0.0559, 0.3347], ["O", 0.1176, 0.5159, 0.2331], ["O", 0.4181, 0.7045, 0.5082], ["O", 0.0053, 0.6795, 0.2832], ["O", 0.9958, 0.5642, 0.669], ["O", 0.2947, 0.3163, 0.2981], ["B", 0.8357, 0.7481, 0.4211], ["B", 0.3076, 0.0618, 0.4654], ["N", 0.2891, 0.1307, 0.3756], ["O", 0.928, 0.4719, 0.8068], ["O", 0.5552, 0.8182, 0.8636], ["N", 0.3639, 0.8279, 0.9042], ["B", 0.1706, 0.2716, 0.8403], ["O", 0.3729, 0.0485, 0.5539], ["O", 0.2213, 0.6776, 0.2137], ["O", 0.6505, 0.6162, 0.7806], ["B", 0.6162, 0.7593, 0.0937], ["B", 0.6754, 0.1214, 0.2292], ["O", 0.7752, 0.3294, 0.3747], ["O", 0.6954, 0.7134, 0.0328], ["O", 0.8988, 0.3236, 0.5701], ["N", 0.6814, 0.9776, 0.8966], ["B", 0.1686, 0.811, 0.6595], ["O", 0.6219, 0.738, 0.2009], ["B", 0.9921, 0.7737, 0.2236], ["B", 0.5987, 0.2306, 0.0691], ["B", 0.9274, 0.3974, 0.1772], ["O", 0.2124, 0.986, 0.4323], ["B", 0.4164, 0.1392, 0.619], ["B", 0.1712, 0.4436, 0.5644], ["N", 0.9838, 0.0681, 0.9412], ["O", 0.0991, 0.3652, 0.8424], ["O", 0.1523, 0.0325, 0.2418], ["B", 0.7308, 0.0025, 0.5087], ["O", 0.7546, 0.3699, 0.0032], ["O", 0.6292, 0.1432, 0.0061], ["O", 0.6709, 0.3003, 0.5194], ["N", 0.5184, 0.8219, 0.0528], ["O", 0.1844, 0.8802, 0.5767], ["O", 0.0284, 0.9754, 0.4766], ["O", 0.9696, 0.3593, 0.4095], ["N", 0.5968, 0.2117, 0.1831], ["B", 0.3205, 0.8772, 0.806], ["O", 0.4017, 0.2433, 0.5744], ["B", 0.7102, 0.2011, 0.5646], ["B", 0.4827, 0.8261, 0.9385], ["B", 0.918, 0.0642, 0.0269], ["B", 0.5963, 0.8405, 0.5133], ["O", 0.3561, 0.446, 0.8925], ["B", 0.8396, 0.4433, 0.0185], ["O", 0.453, 0.3606, 0.2127], ["O", 0.5204, 0.8367, 0.4242], ["O", 0.4587, 0.9287, 0.2144], ["O", 0.1863, 0.7698, 0.9581], ["B", 0.8776, 0.2692, 0.6598], ["B", 0.0161, 0.5677, 0.249], ["O", 0.9378, 0.404, 0.0697], ["B", 0.2163, 0.5638, 0.2275], ["O", 0.2759, 0.2791, 0.8161], ["O", 0.7136, 0.4868, 0.4813], ["O", 0.8405, 0.0119, 0.4915], ["B", 0.69, 0.7079, 0.2872], ["O", 0.0015, 0.8226, 0.9797], ["O", 0.8342, 0.6412, 0.7411], ["O", 0.8188, 0.5572, 0.0018], ["B", 0.7345, 0.5812, 0.4297], ["B", 0.8777, 0.3307, 0.3414], ["O", 0.6682, 0.099, 0.5294], ["O", 0.3579, 0.9702, 0.7622], ["B", 0.5377, 0.625, 0.7758], ["O", 0.819, 0.6491, 0.4701], ["O", 0.384, 0.385, 0.7152], ["B", 0.8554, 0.1973, 0.1756], ["O", 0.0883, 0.734, 0.647], ["O", 0.57, 0.3384, 0.0312], ["O", 0.4565, 0.1926, 0.309], ["B", 0.1338, 0.9394, 0.498], ["O", 0.5825, 0.7769, 0.5987], ["B", 0.9913, 0.3733, 0.7996], ["B", 0.9856, 0.3539, 0.5177], ["O", 0.4716, 0.6544, 0.6844], ["B", 0.3498, 0.2174, 0.3282], ["O", 0.3604, 0.7555, 0.3332], ["B", 0.3917, 0.556, 0.897], ["O", 0.2743, 0.3967, 0.5505], ["N", 0.6399, 0.0271, 0.2808], ["O", 0.2319, 0.8215, 0.7524], ["O", 0.8904, 0.9642, 0.071], ["B", 0.9236, 0.9329, 0.4772], ["O", 0.9229, 0.778, 0.1336], ["B", 0.1124, 0.9292, 0.1971]]}, "run_times": ["r²SCAN and HSE06 on the channel's crystal in our DFT code (8 atoms): 8 s on 16 vCPUs (Intel Xeon).", "melt, quench and vibrations of the glass with PET-MAD, 6 runs (136 atoms): 3,116 to 3,662 s each on 4 vCPUs (AMD EPYC).", "r²SCAN relaxation of the glass in our DFT code, 6 runs (136 atoms): 267 to 614 s each on 16 vCPUs (AMD EPYC).", "levels of the glass in our DFT code, once with HSE06 and twice with dielectric-dependent PBE0, 6 runs (136 atoms): 263 to 459 s each on 16 vCPUs (AMD EPYC, Intel Xeon).", "melt and quench of the insulator on the channel with PET-MAD, 10 runs (306 atoms): 1,267 to 2,378 s each on 16 vCPUs (AMD EPYC).", "r²SCAN relaxation of the stack in our DFT code, 10 runs (402 atoms): 190 to 589 s each on 16 vCPUs (AMD EPYC, Intel Xeon)."]}